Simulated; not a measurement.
{"formula": "Pd7SnBi2P2", "space_group": "I4/mmm", "property": "relaxed structure and formation energy", "method": {"name": "r²SCAN", "program": "our DFT code", "known_error": "On compounds other than oxides and halides in our tests, it missed measured formation enthalpies by 0.06 eV per atom and volumes by 1.6% on average. Its competing phases and elements may have used any of our builds. Put on one zero, their energies agreed within 0.13 meV per atom in nine of ten, but about one magnetic run in fifty ended in another state."}, "notes": ["A learned potential took the relaxation's first steps, and DFT finished it. No distortion of lower symmetry was looked for, except any that an order of spins or orbitals brings, so the crystal may be unstable against one.", "The values with spin–orbit coupling rest on a further run, with no atom moved. All the others leave it out. In our tests on six compounds, our DFT code and VASP differed by 0.01 eV per atom on average in the coupling's effect on the formation energy.", "The hull is built from a list of measured and predicted phases of these elements, in the same method. Most of those were relaxed by a learned potential and then loosely by DFT, which in a few left the potential's cell as it was.", "In our tests the cohesive energies of 22 transition metals missed by 0.4 eV per atom on average, and a compound carries its elements' errors in proportion.", "Without spin–orbit coupling, which lowers free atoms of Tl, Pb, Bi and Po, the cohesive energy is too high.", "The states at the Fermi level are averaged over about 0.1 eV.", "A label such as Pd1 counts that element's sites, in the structure's order.", "Our list of phases has no other structure of this formula, so none was compared.", "r²SCAN puts grey tin, the reference for Sn, about 0.1 eV per atom too far below white tin, the metal (against the real difference in Mehl et al., arXiv:2010.07168). So a metal's formation energy can be about 0.1 eV too high for each Sn atom, as our fit to measured intermetallics also finds, with a wide scatter. That changes its energy above the hull only where elemental Sn is a competing phase."], "structure": {"cell": {"a": 3.942, "c": 29.552}, "sites": [["Pd", "2a", 0, 0, 0], ["Pd", "4e", 0, 0, 0.1925], ["Pd", "8g", 0, 0.5, 0.0714], ["Sn", "2b", 0, 0, 0.5], ["Bi", "4e", 0, 0, 0.2886], ["P", "4e", 0, 0, 0.1146]], "relaxed_in": "r²SCAN", "before_relaxation": {"source": "a calculated one from the Alexandria database", "space_group": "I4/mmm", "cell": {"a": 3.971, "c": 29.829}, "sites": [["Pd", "2a", 0, 0, 0], ["Pd", "4e", 0, 0, 0.1922], ["Pd", "8g", 0, 0.5, 0.0717], ["Sn", "2b", 0, 0, 0.5], ["Bi", "4e", 0, 0, 0.2885], ["P", "4e", 0, 0, 0.1149]]}}, "values": {"formation_energy_eV_per_atom": -0.412, "energy_above_hull_meV_per_atom": 49, "cohesive_energy_eV_per_atom": 4.02, "band_gap_eV": 0.0, "states_at_fermi_level_per_eV_per_atom": 0.33, "unenhanced_sommerfeld_coefficient_mJ_per_K2_per_mol_of_atoms": 0.78, "density_g_per_cm3": 9.72, "volume_Å3_per_atom": 19.14, "magnetic_order": "none", "formation_energy_with_spin_orbit_eV_per_atom": -0.396, "band_gap_with_spin_orbit_eV": 0.0, "states_at_fermi_level_with_spin_orbit_per_eV_per_atom": 0.31, "dimensions_of_bonding": 3, "is_polar": false, "nearest_neighbours_Å": {"Pd–P": 2.3, "Pd–Sn": 2.79, "Pd–Bi": 2.84}, "neighbours": {"Pd1": "4 Sn at 2.79 Å and 8 Pd at 2.89 Å [cuboctahedron]", "Pd2": "1 P at 2.30 Å and 5 Bi at 2.84 Å", "Pd3": "2 P at 2.35 Å (114° apart), 6 Pd (4 at 2.79 and 2 at 2.89 Å) and 2 Sn at 2.89 Å", "Sn": "12 Pd (4 at 2.79 and 8 at 2.89 Å) [cuboctahedron]", "Bi": "5 Pd at 2.84 Å [square pyramid]", "P": "5 Pd (1 at 2.30 and 4 at 2.35 Å)"}, "shortest_distances_of_other_pairs_Å": {"Bi–Bi": 3.6, "Sn–Sn": 3.94}, "lowest_mixture_of_other_formulas": [{"formula": "Pd5SnP", "space_group": "P4/mmm", "share_of_atoms": 0.583, "formation_energy_eV_per_atom": -0.552, "structure_is_from": "the Materials Project"}, {"formula": "PdBi", "space_group": "P6_3/mmc", "share_of_atoms": 0.167, "formation_energy_eV_per_atom": -0.298, "structure_is_from": "the Materials Project"}, {"formula": "PdBi2", "space_group": "Fm-3m", "share_of_atoms": 0.125, "formation_energy_eV_per_atom": -0.214, "structure_is_from": "Alexandria"}, {"formula": "PdP2", "space_group": "C2/c", "share_of_atoms": 0.125, "formation_energy_eV_per_atom": -0.497, "structure_is_from": "the Materials Project"}], "energy_above_that_mixture_meV_per_atom": 49}, "notes_on_the_results": {"notes": ["The formation energy is relative to fcc Pd (ferromagnetic in r²SCAN, unlike the real metal; the moments lower that metal by about 10 meV per Pd atom), grey Sn, rhombohedral Bi and black P (measured enthalpies usually start from red P or else from white P, which lies higher).", "The PdBi₂ in the mixture lies 18 meV per atom below a measured form, which is in space group C2/m (COD 9012855).", "No lower state came from starting with parallel spins."]}, "run_times": {"relaxation_and_ground_state": ["The learned potential PET-MAD, first guess at the structure, which DFT may not use (12 atoms): 18 s on 4 vCPUs (Intel Xeon).", "Our DFT code, r²SCAN single point, 5 runs (12 atoms): from 23 s (49 k-points, spin-polarised) to 42 s (400 k-points) on 4 vCPUs (Intel Xeon), summing to 2.8 min.", "Our DFT code, r²SCAN relaxation (12 atoms, 200 k-points, 5 steps): 15 s on 16 vCPUs (Intel Xeon).", "Our DFT code, r²SCAN single point with band energies (12 atoms, 200 k-points, bands at 119 k-points): 19 s on 16 vCPUs (Intel Xeon).", "Our DFT code, r²SCAN single point with density of states (12 atoms, 81 k-points, 648-point k-mesh for the density of states): 35 s on 4 vCPUs (Intel Xeon).", "Our DFT code, r²SCAN+SOC single point with density of states (12 atoms, 81 k-points, 648-point k-mesh for the density of states): 43 s on 16 vCPUs (Intel Xeon).", "Together these used 35 vCPU-minutes."]}}